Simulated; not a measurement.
{"material": "amorphous Al₀.₆Hf₀.₄O₁.₂₄N₀.₃₁ on SiGe₃", "family": "amorphous insulators on silicon, germanium and other cubic channels", "design": {"channel": "SiGe3", "host": "Al", "guest": "Hf", "share": 0.4, "nitrogen": 0.2}, "what": "one periodic stack of amorphous Al₀.₆Hf₀.₄O₁.₂₄N₀.₃₁ and SiGe₃(001), with two interfaces", "formula": "Al33Hf22Ge64N21O78Si24", "method": "A stack is periodic, with two abrupt interfaces on SiGe₃(001), and has no native oxide, interlayer, hydrogen or fixed charge. The insulator has just enough extra anions to take the electrons of the faces' cut bonds. The channel is an unstrained, ordered cell of eight atoms, and not a random alloy. The insulator was melted and quenched between the faces by the learned potential PET-MAD, with every mass set to 25 u, under restraints that keep the channel whole, its back bonds free of anions, the anions apart and the film unpolarised. Then r²SCAN relaxed it for up to about eight steps at one k-point, with the channel's inner planes held, and lined up the two sides by the potentials at their atoms. The insulator's edges are medians over 6 cells of the glass alone, which PET-MAD quenched and r²SCAN relaxed. They are from PBE0 with 1/ε∞ of exact exchange, in one snapshot of PET-MAD's zero-point and 300 K vibrations. The channel's edges are HSE06's at r²SCAN's lattice, with the valence edge raised as spin–orbit coupling raises r²SCAN's. The code is our DFT code, but for the channel's lattice and spin–orbit shift and the glass's ε∞, which are VASP's.", "check_against_measurements": {"summary": "This method failed its check, against internal photoemission from one group on 12 channels and photoemission from seven groups on silicon. Between channels, a change in the insulator's conduction edge over the channel's valence edge was 0.68 eV off (root mean square), where 0.5 was allowed and predicting no change gives 0.70. A change of insulator was 0.69 eV off for electrons, against 0.64, and 0.87 for holes, against 0.92. Without silica, both were about twice as far off as predicting no change. Against internal photoemission, the conduction edges of insulators other than silica lay 0.5 eV too low on silicon, on average, and 0.5 eV too high on germanium. Barriers for holes were 0.7 eV too high on average, and Al₂O₃'s and HfO₂'s on silicon 0.9 to 2.3 eV too high. Nine of the alloy channels weren't compared, SiGe among them. The channel's gap, which the barrier for electrons subtracts, is unchecked, as are the density, the permittivity and the bonds.", "properties": {}}, "caveats": ["The potential feels no long-range field, and it sets where the ions near the interface end up, and so the interface's dipole. Melting eight pairs again in r²SCAN moved their mean barriers by up to 0.7 eV, and the standard errors leave that out.", "A stack has a gap if r²SCAN gives it over 0.3 eV at its one k-point. The others are averaged in, and the mean is unsound if they are the majority.", "By our own rule, a cell is partly crystallised if its cations' strongest Bragg peak is over half a perfect crystal's. Glassy ones have 0.15 to 0.4 of it, and some lie between.", "The hybrid's gaps of these glasses can miss those of real films by about 2 eV either way. Silica's is 9.9 eV against a measured 8.9 (Afanas'ev and Stesmans, 2000)."], "this_stack": {"electron_barrier_ev": 2.003, "hole_barrier_ev": 2.683, "r2scan_gap_at_one_k_point_ev": 0.491}, "mean_of_all_stacks": {"electron_barrier_ev": 2.036, "hole_barrier_ev": 2.65, "percent_with_a_gap": 90.0}, "partly_crystallised": false, "strongest_bragg_peak_of_the_cations": 0.205, "mean_atom_of_the_channel_faces": {"bonds_to_insulator_anions": 1.938, "bonds_to_insulator_cations": 0.0, "bonds_along_the_face": 0.0, "share_with_under_four_bonds": 0.062}, "largest_force_left_ev_angstrom": 0.075, "quench_ps": 13.8, "structure_from_learned_potential": {"lattice_angstrom": [[11.229, 0.0, 0.0], [0.0, 11.229, 0.0], [0.0, 0.0, 31.674]], "sites_fractional": [["Ge", 0.0198, 0.0239, 0.4443], ["Ge", 0.2252, 0.2304, 0.4377], ["Ge", 0.0241, 0.5221, 0.4563], ["Ge", 0.2199, 0.726, 0.4467], ["Ge", 0.5161, 0.0273, 0.4363], ["Ge", 0.7228, 0.2517, 0.4427], ["Ge", 0.5288, 0.5246, 0.4388], ["Ge", 0.7358, 0.7381, 0.4367], ["Ge", 0.3725, 0.1314, 0.3938], ["Ge", 0.3703, 0.6283, 0.4005], ["Ge", 0.8731, 0.1321, 0.4018], ["Ge", 0.8863, 0.618, 0.4013], ["Si", 0.1243, 0.3914, 0.403], ["Si", 0.1277, 0.8773, 0.4007], ["Si", 0.6309, 0.3868, 0.3934], ["Si", 0.6255, 0.8812, 0.3955], ["Si", 0.2478, 0.9969, 0.355], ["Si", 0.2516, 0.4995, 0.3564], ["Si", 0.7534, 0.0031, 0.3554], ["Si", 0.759, 0.5052, 0.3539], ["Ge", 0.0028, 0.2581, 0.3577], ["Ge", 0.0022, 0.7534, 0.3565], ["Ge", 0.5028, 0.2583, 0.353], ["Ge", 0.4975, 0.7532, 0.355], ["Ge", 0.1264, 0.1236, 0.3102], ["Ge", 0.3736, 0.3764, 0.3102], ["Ge", 0.1264, 0.6236, 0.3102], ["Ge", 0.3736, 0.8764, 0.3102], ["Ge", 0.6264, 0.1236, 0.3102], ["Ge", 0.8736, 0.3764, 0.3102], ["Ge", 0.6264, 0.6236, 0.3102], ["Ge", 0.8736, 0.8764, 0.3102], ["Ge", 0.0014, 0.9986, 0.2649], ["Ge", 0.2486, 0.2514, 0.2649], ["Ge", 0.0014, 0.4986, 0.2649], ["Ge", 0.2486, 0.7514, 0.2649], ["Ge", 0.5014, 0.9986, 0.2649], ["Ge", 0.7486, 0.2514, 0.2649], ["Ge", 0.5014, 0.4986, 0.2649], ["Ge", 0.7486, 0.7514, 0.2649], ["Ge", 0.3736, 0.1236, 0.2206], ["Ge", 0.3736, 0.6236, 0.2206], ["Ge", 0.8736, 0.1236, 0.2206], ["Ge", 0.8736, 0.6236, 0.2206], ["Si", 0.1264, 0.3764, 0.2206], ["Si", 0.1264, 0.8764, 0.2206], ["Si", 0.6264, 0.3764, 0.2206], ["Si", 0.6264, 0.8764, 0.2206], ["Si", 0.2486, 0.9986, 0.1773], ["Si", 0.2486, 0.4986, 0.1773], ["Si", 0.7486, 0.9986, 0.1773], ["Si", 0.7486, 0.4986, 0.1773], ["Ge", 0.0014, 0.2514, 0.1773], ["Ge", 0.0014, 0.7514, 0.1773], ["Ge", 0.5014, 0.2514, 0.1773], ["Ge", 0.5014, 0.7514, 0.1773], ["Ge", 0.1264, 0.1236, 0.1329], ["Ge", 0.3736, 0.3764, 0.1329], ["Ge", 0.1264, 0.6236, 0.1329], ["Ge", 0.3736, 0.8764, 0.1329], ["Ge", 0.6264, 0.1236, 0.1329], ["Ge", 0.8736, 0.3764, 0.1329], ["Ge", 0.6264, 0.6236, 0.1329], ["Ge", 0.8736, 0.8764, 0.1329], ["Ge", 0.9989, 0.998, 0.0848], ["Ge", 0.2502, 0.2504, 0.0866], ["Ge", 0.9979, 0.5004, 0.0917], ["Ge", 0.254, 0.7522, 0.0839], ["Ge", 0.5038, 0.9978, 0.0828], ["Ge", 0.7515, 0.2473, 0.0885], ["Ge", 0.5012, 0.499, 0.0874], ["Ge", 0.7508, 0.7572, 0.0853], ["Ge", 0.3796, 0.1352, 0.0389], ["Ge", 0.3805, 0.6135, 0.0379], ["Ge", 0.8624, 0.1193, 0.0403], ["Ge", 0.8857, 0.6267, 0.0464], ["Si", 0.1136, 0.377, 0.0487], ["Si", 0.1288, 0.8801, 0.0394], ["Si", 0.6353, 0.3802, 0.047], ["Si", 0.6438, 0.8849, 0.035], ["Si", 0.2528, 0.0096, 0.9974], ["Si", 0.2206, 0.4966, 0.0034], ["Si", 0.7309, 0.04, 0.9853], ["Si", 0.7679, 0.4938, 0.0062], ["Ge", 0.9607, 0.2841, 0.0031], ["Ge", 0.0347, 0.7147, 0.998], ["Ge", 0.5405, 0.2481, 0.9968], ["Ge", 0.5573, 0.7118, 0.9944], ["O", 0.537, 0.9838, 0.547], ["O", 0.955, 0.5419, 0.803], ["Al", 0.6028, 0.7393, 0.8938], ["O", 0.4524, 0.0537, 0.6226], ["Al", 0.9183, 0.0093, 0.6832], ["O", 0.1664, 0.6163, 0.7566], ["O", 0.0826, 0.9694, 0.8068], ["Al", 0.0387, 0.7535, 0.6818], ["N", 0.6888, 0.5833, 0.9681], ["N", 0.298, 0.4536, 0.7165], ["O", 0.4335, 0.6853, 0.7402], ["Hf", 0.3292, 0.2502, 0.8331], ["O", 0.9689, 0.2933, 0.7897], ["O", 0.2948, 0.7906, 0.4916], ["N", 0.8029, 0.992, 0.9412], ["O", 0.7727, 0.8034, 0.4852], ["O", 0.0061, 0.4469, 0.7154], ["Hf", 0.592, 0.6145, 0.7195], ["O", 0.5422, 0.5288, 0.6618], ["O", 0.3045, 0.6324, 0.5796], ["Al", 0.813, 0.2278, 0.7867], ["O", 0.3383, 0.9037, 0.98], ["Hf", 0.1639, 0.1634, 0.6742], ["O", 0.9176, 0.8387, 0.7781], ["O", 0.1022, 0.5598, 0.8616], ["Al", 0.1764, 0.5699, 0.6103], ["N", 0.8596, 0.3999, 0.9776], ["O", 0.6115, 0.1457, 0.4568], ["O", 0.9794, 0.776, 0.8557], ["Al", 0.4457, 0.5216, 0.8617], ["O", 0.3329, 0.0654, 0.8342], ["O", 0.6752, 0.9538, 0.6368], ["Al", 0.6972, 0.0592, 0.6817], ["N", 0.3492, 0.852, 0.5721], ["Hf", 0.3294, 0.5513, 0.7709], ["O", 0.5473, 0.8313, 0.8536], ["N", 0.9499, 0.7418, 0.9498], ["N", 0.8133, 0.5617, 0.5467], ["O", 0.5455, 0.4594, 0.7509], ["N", 0.563, 0.1046, 0.707], ["O", 0.0334, 0.081, 0.7117], ["Al", 0.4507, 0.7138, 0.5777], ["O", 0.0941, 0.9086, 0.5489], ["Hf", 0.7999, 0.8026, 0.7307], ["Al", 0.9419, 0.5968, 0.5824], ["O", 0.8214, 0.827, 0.5648], ["O", 0.0451, 0.4793, 0.5941], ["Al", 0.8229, 0.647, 0.9342], ["Al", 0.8339, 0.1611, 0.5972], ["O", 0.848, 0.6298, 0.6254], ["Al", 0.4298, 0.8693, 0.5166], ["O", 0.247, 0.7855, 0.9035], ["O", 0.2069, 0.0419, 0.6333], ["Hf", 0.2001, 0.7619, 0.5464], ["Al", 0.3479, 0.3764, 0.9305], ["O", 0.1292, 0.6266, 0.6643], ["N", 0.8351, 0.14, 0.6573], ["O", 0.7426, 0.3682, 0.812], ["Al", 0.8354, 0.4066, 0.5279], ["Al", 0.3191, 0.9966, 0.5979], ["O", 0.7546, 0.7569, 0.9028], ["Hf", 0.7002, 0.7044, 0.5325], ["Hf", 0.6416, 0.2731, 0.8534], ["O", 0.6544, 0.1772, 0.7952], ["Hf", 0.9179, 0.8785, 0.9091], ["O", 0.4974, 0.3713, 0.9516], ["O", 0.5143, 0.7364, 0.5238], ["N", 0.26, 0.4036, 0.8048], ["Al", 0.5719, 0.3679, 0.5165], ["O", 0.7204, 0.3326, 0.4945], ["O", 0.6997, 0.723, 0.6831], ["O", 0.5961, 0.0941, 0.8718], ["O", 0.694, 0.3839, 0.9027], ["O", 0.8039, 0.2072, 0.8789], ["O", 0.2563, 0.3836, 0.9739], ["Al", 0.7451, 0.0649, 0.8933], ["N", 0.1177, 0.6385, 0.4795], ["Hf", 0.1161, 0.095, 0.5331], ["Hf", 0.193, 0.6178, 0.912], ["O", 0.4987, 0.2374, 0.5378], ["N", 0.6561, 0.7472, 0.7651], ["Hf", 0.0633, 0.138, 0.7786], ["Al", 0.4632, 0.1542, 0.6668], ["Al", 0.1464, 0.5241, 0.7077], ["Al", 0.9316, 0.9253, 0.5446], ["Al", 0.9578, 0.6204, 0.853], ["O", 0.4366, 0.6189, 0.8187], ["O", 0.2959, 0.0818, 0.5495], ["O", 0.3847, 0.9521, 0.8922], ["Al", 0.5773, 0.2737, 0.5874], ["O", 0.8886, 0.0883, 0.789], ["O", 0.7639, 0.5296, 0.7384], ["N", 0.1451, 0.6035, 0.9755], ["N", 0.1306, 0.1306, 0.4677], ["O", 0.0445, 0.2761, 0.6464], ["O", 0.6432, 0.6213, 0.462], ["O", 0.033, 0.337, 0.8822], ["Al", 0.6891, 0.4061, 0.7605], ["O", 0.5074, 0.9729, 0.7922], ["O", 0.5122, 0.2819, 0.6364], ["N", 0.3323, 0.235, 0.6836], ["O", 0.287, 0.2575, 0.8988], ["O", 0.5101, 0.7682, 0.9398], ["N", 0.6161, 0.6982, 0.5952], ["O", 0.8809, 0.3026, 0.5721], ["N", 0.9219, 0.8552, 0.6628], ["Al", 0.9169, 0.9509, 0.8157], ["Al", 0.0315, 0.3273, 0.5921], ["O", 0.9894, 0.2319, 0.9485], ["Al", 0.9176, 0.5432, 0.7482], ["N", 0.4207, 0.996, 0.479], ["O", 0.4805, 0.3606, 0.8522], ["O", 0.9519, 0.6827, 0.7249], ["Al", 0.5375, 0.1118, 0.7635], ["O", 0.0744, 0.686, 0.5832], ["O", 0.788, 0.9771, 0.7172], ["O", 0.9563, 0.9935, 0.4944], ["Hf", 0.5051, 0.786, 0.7912], ["Hf", 0.8825, 0.3122, 0.6825], ["Hf", 0.0826, 0.3978, 0.8253], ["N", 0.6188, 0.4193, 0.5686], ["O", 0.8253, 0.9652, 0.8592], ["O", 0.1476, 0.205, 0.8325], ["Al", 0.4411, 0.0974, 0.5239], ["O", 0.1192, 0.2471, 0.559], ["O", 0.1311, 0.8377, 0.717], ["O", 0.8788, 0.5422, 0.8952], ["O", 0.5705, 0.5824, 0.8897], ["O", 0.6763, 0.1502, 0.5882], ["O", 0.2495, 0.8111, 0.8096], ["O", 0.4152, 0.2192, 0.7743], ["O", 0.7821, 0.4051, 0.6491], ["N", 0.6357, 0.1468, 0.9698], ["Hf", 0.8738, 0.3551, 0.9134], ["Hf", 0.7707, 0.7935, 0.6285], ["O", 0.1742, 0.2248, 0.7411], ["O", 0.9327, 0.0646, 0.5709], ["O", 0.2651, 0.4477, 0.6264], ["Al", 0.3733, 0.8478, 0.9317], ["Al", 0.5894, 0.0167, 0.5968], ["Hf", 0.2237, 0.9295, 0.8556], ["Hf", 0.6828, 0.5281, 0.6144], ["Hf", 0.1227, 0.1741, 0.9109], ["Al", 0.6036, 0.4794, 0.9317], ["O", 0.7801, 0.2913, 0.7354], ["O", 0.1927, 0.0927, 0.961], ["O", 0.4804, 0.4398, 0.4816], ["O", 0.9533, 0.4217, 0.4905], ["Al", 0.4875, 0.991, 0.851], ["N", 0.3348, 0.5183, 0.903], ["Hf", 0.1, 0.788, 0.7727], ["Al", 0.3131, 0.2947, 0.7388], ["Hf", 0.395, 0.41, 0.6614], ["O", 0.0787, 0.0023, 0.8917]]}, "structure_after_r2scan": {"lattice_angstrom": [[11.229, 0.0, 0.0], [0.0, 11.229, 0.0], [0.0, 0.0, 31.674]], "sites_fractional": [["Ge", 0.0169, 0.0185, 0.444], ["Ge", 0.2178, 0.2201, 0.4345], ["Ge", 0.022, 0.5186, 0.4573], ["Ge", 0.2166, 0.722, 0.4468], ["Ge", 0.5111, 0.0208, 0.4367], ["Ge", 0.7175, 0.2453, 0.4422], ["Ge", 0.5266, 0.5203, 0.4397], ["Ge", 0.7341, 0.7359, 0.4376], ["Ge", 0.3729, 0.1262, 0.3925], ["Ge", 0.3691, 0.6263, 0.4017], ["Ge", 0.8716, 0.1294, 0.4024], ["Ge", 0.8835, 0.6156, 0.4026], ["Si", 0.1249, 0.3916, 0.404], ["Si", 0.125, 0.8731, 0.4012], ["Si", 0.6299, 0.3853, 0.3941], ["Si", 0.6247, 0.8788, 0.3965], ["Si", 0.2443, 0.9936, 0.3542], ["Si", 0.2515, 0.4982, 0.3561], ["Si", 0.7518, 0.0014, 0.3553], ["Si", 0.7577, 0.5035, 0.354], ["Ge", 0.0029, 0.2561, 0.358], ["Ge", 0.9999, 0.7504, 0.3562], ["Ge", 0.5024, 0.2579, 0.3528], ["Ge", 0.497, 0.7516, 0.3552], ["Ge", 0.1264, 0.1236, 0.3102], ["Ge", 0.3736, 0.3764, 0.3102], ["Ge", 0.1264, 0.6236, 0.3102], ["Ge", 0.3736, 0.8764, 0.3102], ["Ge", 0.6264, 0.1236, 0.3102], ["Ge", 0.8736, 0.3764, 0.3102], ["Ge", 0.6264, 0.6236, 0.3102], ["Ge", 0.8736, 0.8764, 0.3102], ["Ge", 0.0014, 0.9986, 0.2649], ["Ge", 0.2486, 0.2514, 0.2649], ["Ge", 0.0014, 0.4986, 0.2649], ["Ge", 0.2486, 0.7514, 0.2649], ["Ge", 0.5014, 0.9986, 0.2649], ["Ge", 0.7486, 0.2514, 0.2649], ["Ge", 0.5014, 0.4986, 0.2649], ["Ge", 0.7486, 0.7514, 0.2649], ["Ge", 0.3736, 0.1236, 0.2206], ["Ge", 0.3736, 0.6236, 0.2206], ["Ge", 0.8736, 0.1236, 0.2206], ["Ge", 0.8736, 0.6236, 0.2206], ["Si", 0.1264, 0.3764, 0.2206], ["Si", 0.1264, 0.8764, 0.2206], ["Si", 0.6264, 0.3764, 0.2206], ["Si", 0.6264, 0.8764, 0.2206], ["Si", 0.2486, 0.9986, 0.1773], ["Si", 0.2486, 0.4986, 0.1773], ["Si", 0.7486, 0.9986, 0.1773], ["Si", 0.7486, 0.4986, 0.1773], ["Ge", 0.0014, 0.2514, 0.1773], ["Ge", 0.0014, 0.7514, 0.1773], ["Ge", 0.5014, 0.2514, 0.1773], ["Ge", 0.5014, 0.7514, 0.1773], ["Ge", 0.1264, 0.1236, 0.1329], ["Ge", 0.3736, 0.3764, 0.1329], ["Ge", 0.1264, 0.6236, 0.1329], ["Ge", 0.3736, 0.8764, 0.1329], ["Ge", 0.6264, 0.1236, 0.1329], ["Ge", 0.8736, 0.3764, 0.1329], ["Ge", 0.6264, 0.6236, 0.1329], ["Ge", 0.8736, 0.8764, 0.1329], ["Ge", 0.9998, 0.9956, 0.0853], ["Ge", 0.2501, 0.2485, 0.087], ["Ge", 0.9973, 0.4993, 0.0923], ["Ge", 0.2552, 0.7497, 0.0837], ["Ge", 0.5029, 0.9961, 0.0829], ["Ge", 0.7523, 0.2449, 0.0888], ["Ge", 0.5004, 0.4979, 0.088], ["Ge", 0.7507, 0.7558, 0.0858], ["Ge", 0.3747, 0.13, 0.0385], ["Ge", 0.3771, 0.6067, 0.0373], ["Ge", 0.8614, 0.1134, 0.0404], ["Ge", 0.8804, 0.6208, 0.0467], ["Si", 0.111, 0.3732, 0.0498], ["Si", 0.1245, 0.8732, 0.0395], ["Si", 0.6297, 0.3737, 0.048], ["Si", 0.6412, 0.8795, 0.0344], ["Si", 0.2483, 0.0011, 0.9979], ["Si", 0.2166, 0.4908, 0.0042], ["Si", 0.7271, 0.0329, 0.9857], ["Si", 0.7613, 0.4855, 0.0075], ["Ge", 0.9577, 0.2806, 0.0044], ["Ge", 0.0287, 0.7069, 0.9984], ["Ge", 0.5357, 0.2411, 0.9981], ["Ge", 0.5541, 0.7021, 0.9945], ["O", 0.5299, 0.9704, 0.5474], ["O", 0.9467, 0.5293, 0.8034], ["Al", 0.5941, 0.7247, 0.8934], ["O", 0.4435, 0.0379, 0.6227], ["Al", 0.9086, 0.9958, 0.6834], ["O", 0.1605, 0.6006, 0.7567], ["O", 0.0718, 0.9561, 0.8078], ["Al", 0.0316, 0.7399, 0.6825], ["N", 0.6797, 0.5732, 0.9694], ["N", 0.2904, 0.4365, 0.7166], ["O", 0.4252, 0.6723, 0.7403], ["Hf", 0.3205, 0.2372, 0.8333], ["O", 0.9592, 0.279, 0.7895], ["O", 0.2896, 0.7865, 0.4917], ["N", 0.7984, 0.9829, 0.9418], ["O", 0.7738, 0.7951, 0.4869], ["O", 0.9983, 0.4323, 0.7159], ["Hf", 0.5839, 0.6026, 0.7191], ["O", 0.5336, 0.5146, 0.662], ["O", 0.2957, 0.6191, 0.5792], ["Al", 0.8028, 0.2138, 0.7865], ["O", 0.3349, 0.8969, 0.98], ["Hf", 0.1541, 0.1484, 0.6743], ["O", 0.9074, 0.8215, 0.7797], ["O", 0.0924, 0.5418, 0.863], ["Al", 0.1673, 0.557, 0.6099], ["N", 0.8532, 0.3918, 0.9791], ["O", 0.6049, 0.142, 0.4565], ["O", 0.9752, 0.7591, 0.8581], ["Al", 0.438, 0.5071, 0.8618], ["O", 0.3231, 0.052, 0.8352], ["O", 0.667, 0.9386, 0.6372], ["Al", 0.6877, 0.0446, 0.6815], ["N", 0.3417, 0.8375, 0.572], ["Hf", 0.3245, 0.535, 0.7706], ["O", 0.5379, 0.816, 0.8534], ["N", 0.9386, 0.7314, 0.9513], ["N", 0.8027, 0.5474, 0.5482], ["O", 0.5355, 0.4489, 0.7521], ["N", 0.5534, 0.0905, 0.7069], ["O", 0.022, 0.069, 0.7123], ["Al", 0.4432, 0.7009, 0.5769], ["O", 0.087, 0.8947, 0.5494], ["Hf", 0.7929, 0.7892, 0.7307], ["Al", 0.9332, 0.5831, 0.5826], ["O", 0.817, 0.8115, 0.5654], ["O", 0.0362, 0.465, 0.5943], ["Al", 0.8137, 0.6363, 0.9346], ["Al", 0.8239, 0.1474, 0.5971], ["O", 0.8409, 0.6159, 0.6259], ["Al", 0.423, 0.859, 0.5167], ["O", 0.2377, 0.7734, 0.9052], ["O", 0.1988, 0.0265, 0.6341], ["Hf", 0.1913, 0.7463, 0.5452], ["Al", 0.3401, 0.3648, 0.9311], ["O", 0.1215, 0.6133, 0.6646], ["N", 0.8253, 0.126, 0.6576], ["O", 0.7326, 0.3535, 0.8123], ["Al", 0.8319, 0.395, 0.5276], ["Al", 0.31, 0.9807, 0.5979], ["O", 0.7449, 0.7441, 0.903], ["Hf", 0.6931, 0.6912, 0.5317], ["Hf", 0.6343, 0.2583, 0.8544], ["O", 0.645, 0.1625, 0.7956], ["Hf", 0.9146, 0.8677, 0.9096], ["O", 0.4893, 0.36, 0.953], ["O", 0.5073, 0.7253, 0.5237], ["N", 0.2515, 0.3913, 0.8063], ["Al", 0.5667, 0.3551, 0.5164], ["O", 0.717, 0.3225, 0.4947], ["O", 0.6929, 0.709, 0.6834], ["O", 0.5886, 0.0786, 0.8724], ["O", 0.6862, 0.3695, 0.9044], ["O", 0.7954, 0.1932, 0.8797], ["O", 0.2511, 0.377, 0.975], ["Al", 0.7383, 0.0497, 0.8931], ["N", 0.1159, 0.6358, 0.4814], ["Hf", 0.111, 0.0808, 0.5325], ["Hf", 0.1853, 0.6054, 0.9119], ["O", 0.4912, 0.2254, 0.5377], ["N", 0.6471, 0.7343, 0.7649], ["Hf", 0.054, 0.1244, 0.7789], ["Al", 0.4529, 0.1391, 0.6665], ["Al", 0.1395, 0.5087, 0.7075], ["Al", 0.9244, 0.9126, 0.5441], ["Al", 0.9494, 0.605, 0.8539], ["O", 0.4293, 0.6043, 0.819], ["O", 0.2894, 0.0677, 0.5498], ["O", 0.3775, 0.9365, 0.8922], ["Al", 0.5675, 0.2604, 0.5874], ["O", 0.8782, 0.0749, 0.7895], ["O", 0.755, 0.5169, 0.7394], ["N", 0.14, 0.5962, 0.9759], ["N", 0.1294, 0.1249, 0.4677], ["O", 0.0349, 0.2616, 0.6467], ["O", 0.6412, 0.6177, 0.4631], ["O", 0.0206, 0.3214, 0.882], ["Al", 0.6789, 0.3938, 0.761], ["O", 0.4973, 0.9599, 0.7925], ["O", 0.5025, 0.2671, 0.6365], ["N", 0.3223, 0.2201, 0.6831], ["O", 0.2776, 0.2465, 0.8999], ["O", 0.503, 0.7546, 0.9402], ["N", 0.6088, 0.6854, 0.5952], ["O", 0.8728, 0.2888, 0.5721], ["N", 0.9126, 0.8403, 0.6648], ["Al", 0.9071, 0.9384, 0.8152], ["Al", 0.023, 0.3128, 0.5923], ["O", 0.986, 0.2246, 0.9503], ["Al", 0.9092, 0.5285, 0.7483], ["N", 0.416, 0.9871, 0.4792], ["O", 0.4728, 0.3457, 0.8539], ["O", 0.9453, 0.6683, 0.7257], ["Al", 0.5287, 0.0981, 0.7634], ["O", 0.0659, 0.6715, 0.5826], ["O", 0.7785, 0.9635, 0.7177], ["O", 0.9569, 0.9877, 0.4948], ["Hf", 0.4957, 0.7728, 0.7907], ["Hf", 0.873, 0.2974, 0.6826], ["Hf", 0.0735, 0.3839, 0.8253], ["N", 0.6079, 0.4061, 0.5691], ["O", 0.8196, 0.9497, 0.8599], ["O", 0.1388, 0.1932, 0.8328], ["Al", 0.4344, 0.0852, 0.5245], ["O", 0.1109, 0.2301, 0.5601], ["O", 0.1229, 0.8235, 0.7186], ["O", 0.8699, 0.5291, 0.8965], ["O", 0.5624, 0.5679, 0.8902], ["O", 0.6663, 0.1369, 0.5892], ["O", 0.239, 0.7959, 0.8108], ["O", 0.4058, 0.2048, 0.7746], ["O", 0.773, 0.3903, 0.6494], ["N", 0.6323, 0.1408, 0.9718], ["Hf", 0.8653, 0.3424, 0.9145], ["Hf", 0.7636, 0.7789, 0.6283], ["O", 0.1683, 0.2068, 0.7417], ["O", 0.9209, 0.0485, 0.5718], ["O", 0.2558, 0.4359, 0.6271], ["Al", 0.3661, 0.8349, 0.9323], ["Al", 0.581, 0.0023, 0.5972], ["Hf", 0.2151, 0.9149, 0.8564], ["Hf", 0.6754, 0.5137, 0.6135], ["Hf", 0.1147, 0.1632, 0.9113], ["Al", 0.5956, 0.4667, 0.9324], ["O", 0.7704, 0.2791, 0.7356], ["O", 0.1862, 0.084, 0.962], ["O", 0.4784, 0.4322, 0.4818], ["O", 0.9529, 0.4173, 0.4922], ["Al", 0.479, 0.9762, 0.8509], ["N", 0.3265, 0.5067, 0.9033], ["Hf", 0.09, 0.7706, 0.7735], ["Al", 0.3058, 0.2778, 0.738], ["Hf", 0.3867, 0.3962, 0.6609], ["O", 0.072, 0.9891, 0.8934]]}, "definitions": "The barrier for holes is the channel's valence edge less the insulator's, and that for electrons is the insulator's conduction edge less the channel's. By our own rule, the glass's valence edge passes over one filled level for every 20 anions, which in oxides usually puts it 0.2 to 0.7 eV under the highest, and with nitrogen can put it further. Its conduction edge passes over up to as many empty levels that are spread over fewer than ten atoms.", "run_times": ["r²SCAN and HSE06 on the channel's crystal in our DFT code (8 atoms): 227 s on 16 vCPUs (AMD EPYC).", "melt, quench and vibrations of the glass with PET-MAD, 6 runs (115 atoms): 997 to 3,422 s each on 4 vCPUs (AMD EPYC, Intel Xeon).", "r²SCAN relaxation of the glass in our DFT code, 6 runs (115 atoms): 173 to 514 s each on 16 vCPUs (AMD EPYC, Intel Xeon).", "levels of the glass in our DFT code, once with HSE06 and twice with dielectric-dependent PBE0, 6 runs (115 atoms): 279 to 672 s each on 16 vCPUs (AMD EPYC, Intel Xeon).", "melt and quench of the insulator on the channel with PET-MAD, 10 runs (242 atoms): 697 to 1,154 s each on 16 vCPUs (AMD EPYC, Intel Xeon).", "r²SCAN relaxation of the stack in our DFT code, 10 runs (242 atoms): 230 to 758 s each on 16 vCPUs (AMD EPYC, Intel Xeon)."]}